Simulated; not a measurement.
{"material": "amorphous C₅₃H₄₇ at 1.738 g/cm³", "family": "covalent amorphous films", "design": {"base": "C", "second": "H", "second_percent": 47, "third": null, "third_percent": 0, "fourth": null, "fourth_percent": 0, "packing": 75}, "nominal_atomic_percent": {"C": 53.0, "H": 47.0}, "method": "One cell of this glass, which learned potentials quenched from the melt and DFT then relaxed. One cell's values scatter about the glass's. Springs hindered gas molecules from forming while it was hot, and where there is Si they also hinder any O from bonding to C or H. The density is an input. So fast a quench leaves far more dangling bonds than a real film has, and the composition may really crystallise or unmix. VASP then calculated the cells in r²SCAN+rVV10 at one k-point, without spin. A cell counts as relaxed if no force is over 0.15 eV/Å. A learned potential proposes how the ions follow a strain or a field, and directions in which it slides are pinned. That can leave one cell's modulus a fifth too high. The moduli are Voigt's averages, an upper bound. Neighbours are counted within 0.4 Å of the sum of their covalent radii but not across four-membered rings, and their means are over the atoms other than hydrogen. The mean bond length averages each kind of bond's median, and leaves out bonds to hydrogen. The formation energy is from the elements' crystals and molecules, whose runs had their own cutoff and k-meshes, with no correction. The electrons' responses are plain r²SCAN's. The spectrum is of independent electrons on a finer mesh, with the empty bands raised by HSE06's shift. The index is at 633 nm, from ε∞ in a finite field, with that spectrum's dispersion. A defect's absorption can pull a cell's index below √ε∞.", "check_against_measurements": {"summary": "Against measurements on deposited films, at their measured densities, this method's mean error, and its root-mean-square error in a change, were: Young's modulus 15% high and 31% (9 cases, and 4 with no value); index 31% high and 76% (10 cases, and 7 with no value); dielectric constant κ 4% low and 23% (13 cases, and 1 with no value). Over amorphous materials of all sorts, they were 1% high and 2% for 50 bond lengths, and 1% high and 13% for 53 coordination numbers. The index did no better than predicting no change. No formation energy or thermal conductivity was compared.", "properties": {"Young's modulus": {"bar": "missed, with an error in a change of 31%, against a bar of 22% and 143% for predicting no change", "least_change_taken_as_resolved": "37%"}, "dielectric constant κ": {"bar": "missed, with an error in a change of 23%, against a bar of 15% and 40% for predicting no change", "least_change_taken_as_resolved": "27%"}, "mean bond length": {"bar": "missed, with an error in a change of 2.7% among films, against a bar of 2% and 22% for predicting no change", "least_change_taken_as_resolved": "4%"}, "mean coordination number": {"bar": "missed, with an error in a change of 13% (15% among films), against a bar of 10% and 69% for predicting no change", "least_change_taken_as_resolved": "17%"}}, "failed": {"refractive index": "an error in a change of 76%, against a bar of 3.5% and 18% for predicting no change"}}, "atoms_in_the_cell": {"C": 79, "H": 70}, "density_g_per_cm3": 1.738, "youngs_modulus_gpa": 86.692, "mean_coordination": 3.418, "mean_bond_length_angstrom": 1.469, "formation_energy_ev_per_atom": 0.078, "pressure_gpa": 9.348, "bulk_modulus_gpa": 88.344, "shear_modulus_gpa": 32.434, "hse06_gap_between_levels_at_gamma_ev": 0.212, "failures": ["It gave no response to a field. Its gap in r²SCAN is under 0.25 eV, which is too narrow for a finite field."], "structure_from_the_learned_potential": {"cubic_cell_side_angstrom": 9.913, "positions_angstrom": {"C": [[7.147, 3.987, 2.405], [7.447, 6.715, 7.115], [2.381, 4.582, 5.174], [8.428, 9.849, 2.031], [5.052, 7.579, 0.505], [6.276, 3.787, 0.125], [4.249, 3.721, 6.963], [6.951, 0.249, 1.76], [3.262, 6.172, 1.666], [1.894, 4.511, 2.801], [3.557, 3.735, 1.16], [3.031, 8.533, 2.428], [0.807, 0.695, 8.682], [0.647, 0.671, 2.98], [1.891, 0.468, 9.685], [9.222, 0.988, 2.668], [4.014, 6.727, 0.523], [4.815, 3.406, 1.992], [0.069, 7.146, 1.106], [5.337, 3.558, 7.837], [4.206, 3.069, 5.759], [6.177, 9.036, 2.286], [7.484, 3.357, 9.605], [5.256, 2.15, 5.491], [1.118, 9.451, 3.484], [6.531, 1.643, 2.109], [9.275, 6.627, 8.308], [5.564, 7.564, 3.909], [5.814, 8.89, 3.613], [0.66, 8.249, 6.368], [7.897, 4.925, 3.017], [7.415, 1.125, 6.12], [5.983, 0.075, 4.53], [8.986, 4.863, 6.526], [2.693, 9.151, 9.271], [4.136, 9.539, 9.097], [4.454, 7.576, 6.183], [8.566, 1.129, 6.936], [5.2, 8.432, 9.162], [2.289, 6.639, 3.831], [9.773, 3.223, 3.594], [2.855, 4.867, 1.794], [8.981, 4.525, 3.958], [8.244, 4.406, 5.297], [5.24, 1.996, 1.902], [6.006, 4.23, 1.496], [2.317, 5.056, 6.463], [7.183, 0.111, 5.21], [6.502, 9.128, 8.94], [1.828, 2.2, 5.38], [7.575, 2.749, 8.353], [2.874, 4.424, 8.804], [3.866, 4.017, 9.658], [4.195, 0.446, 7.813], [8.791, 2.25, 2.924], [2.06, 5.277, 4.006], [6.097, 7.718, 1.589], [9.857, 1.885, 8.942], [9.684, 5.528, 9.197], [5.053, 6.813, 5.046], [2.585, 9.389, 3.569], [5.079, 1.106, 4.606], [6.045, 6.762, 2.789], [0.044, 5.772, 0.557], [0.955, 3.56, 2.62], [5.168, 3.828, 9.184], [6.491, 2.869, 7.463], [8.683, 1.937, 8.022], [9.633, 7.218, 5.792], [7.82, 7.095, 8.559], [3.105, 4.441, 7.432], [8.914, 6.336, 6.821], [2.822, 7.101, 2.65], [0.382, 2.507, 4.932], [7.493, 2.615, 2.522], [7.499, 6.342, 3.145], [2.932, 3.191, 4.976], [7.669, 8.539, 8.753], [6.417, 2.1, 6.304]], "H": [[3.551, 0.023, 7.043], [8.323, 3.372, 0.364], [1.37, 1.471, 2.869], [8.53, 9.165, 8.592], [0.918, 3.07, 1.653], [4.198, 1.085, 4.008], [7.288, 6.491, 9.295], [9.508, 1.846, 0.066], [0.056, 7.452, 8.448], [0.275, 6.595, 5.101], [2.224, 7.292, 4.682], [7.955, 3.366, 5.39], [1.689, 5.887, 6.734], [5.188, 0.508, 7.396], [5.723, 5.257, 1.38], [8.885, 7.725, 5.183], [0.551, 2.795, 8.86], [7.918, 9.248, 5.061], [8.186, 6.979, 2.593], [0.256, 7.161, 2.173], [4.401, 0.301, 0.003], [5.143, 8.332, 6.541], [6.76, 5.871, 7.077], [3.85, 1.461, 7.995], [0.838, 7.757, 0.633], [5.402, 5.905, 2.719], [2.422, 8.844, 1.591], [3.542, 8.092, 5.901], [9.698, 4.516, 8.835], [0.496, 8.586, 3.665], [4.637, 3.704, 3.031], [5.855, 6.169, 5.417], [7.037, 7.573, 1.044], [3.512, 6.602, 9.483], [2.128, 1.193, 5.112], [9.783, 1.556, 4.961], [8.916, 9.583, 1.089], [8.527, 4.364, 7.368], [6.469, 0.296, 8.883], [2.329, 8.784, 8.312], [7.678, 6.612, 4.187], [2.923, 0.483, 3.361], [1.54, 7.795, 6.819], [8.516, 8.947, 2.641], [1.247, 0.743, 7.686], [4.046, 8.769, 2.133], [1.786, 2.217, 6.471], [4.197, 6.893, 6.99], [1.445, 0.356, 0.763], [0.171, 8.806, 7.15], [7.293, 4.933, 5.244], [1.921, 4.739, 9.203], [3.137, 3.026, 3.923], [9.345, 0.435, 6.676], [6.863, 0.223, 0.681], [7.054, 7.545, 6.538], [5.038, 7.74, 8.343], [2.542, 1.345, 9.735], [3.011, 9.09, 4.523], [0.19, 9.713, 8.699], [4.522, 1.238, 1.616], [0.113, 4.551, 6.51], [9.868, 3.056, 5.746], [0.238, 4.959, 1.229], [4.337, 6.09, 4.646], [2.555, 8.334, 0.046], [2.902, 2.858, 1.2], [9.04, 7.649, 0.901], [9.701, 5.335, 4.011], [0.999, 8.971, 5.632]]}}, "structure_relaxed_by_dft": {"cubic_cell_side_angstrom": 9.913, "positions_angstrom": {"C": [[7.141, 3.995, 2.409], [7.461, 6.696, 7.111], [2.38, 4.58, 5.142], [8.431, 9.887, 1.856], [5.079, 7.59, 0.517], [6.268, 3.826, 0.117], [4.246, 3.734, 6.95], [6.925, 0.264, 1.719], [3.265, 6.189, 1.658], [1.899, 4.511, 2.782], [3.546, 3.757, 1.131], [3.044, 8.562, 2.463], [0.818, 0.704, 8.708], [0.609, 0.626, 2.992], [1.9, 0.479, 9.716], [9.219, 0.98, 2.578], [4.028, 6.747, 0.529], [4.793, 3.421, 1.984], [0.061, 7.112, 1.101], [5.339, 3.58, 7.826], [4.187, 3.05, 5.765], [6.227, 9.025, 2.307], [7.488, 3.382, 9.607], [5.246, 2.139, 5.496], [1.086, 9.413, 3.507], [6.517, 1.651, 2.085], [9.282, 6.609, 8.313], [5.579, 7.558, 3.931], [5.85, 8.875, 3.634], [0.677, 8.249, 6.385], [7.905, 4.933, 3.0], [7.429, 1.14, 6.129], [6.006, 0.075, 4.537], [9.009, 4.849, 6.522], [2.706, 9.16, 9.307], [4.146, 9.559, 9.118], [4.468, 7.564, 6.214], [8.582, 1.151, 6.948], [5.219, 8.45, 9.178], [2.273, 6.655, 3.825], [9.767, 3.199, 3.584], [2.846, 4.888, 1.77], [8.986, 4.512, 3.952], [8.261, 4.392, 5.295], [5.219, 1.999, 1.881], [5.991, 4.243, 1.503], [2.315, 5.077, 6.447], [7.205, 0.122, 5.221], [6.521, 9.144, 8.922], [1.792, 2.193, 5.424], [7.58, 2.764, 8.367], [2.876, 4.49, 8.794], [3.858, 4.069, 9.637], [4.182, 0.454, 7.824], [8.79, 2.241, 2.869], [2.056, 5.271, 3.991], [6.13, 7.697, 1.596], [9.882, 1.914, 8.948], [9.671, 5.498, 9.196], [5.054, 6.792, 5.071], [2.56, 9.387, 3.61], [5.085, 1.097, 4.603], [6.063, 6.75, 2.81], [0.018, 5.733, 0.563], [0.975, 3.532, 2.623], [5.176, 3.879, 9.169], [6.491, 2.879, 7.465], [8.697, 1.955, 8.038], [9.65, 7.221, 5.796], [7.825, 7.088, 8.557], [3.105, 4.487, 7.409], [8.931, 6.321, 6.821], [2.828, 7.12, 2.668], [0.351, 2.47, 4.926], [7.48, 2.613, 2.508], [7.508, 6.345, 3.183], [2.9, 3.172, 4.982], [7.682, 8.542, 8.711], [6.415, 2.104, 6.31]], "H": [[3.564, 9.901, 7.052], [8.32, 3.388, 0.379], [1.335, 1.434, 2.934], [8.536, 9.156, 8.467], [0.957, 3.009, 1.667], [4.211, 1.063, 3.99], [7.286, 6.502, 9.308], [9.549, 1.914, 0.081], [0.071, 7.432, 8.46], [0.294, 6.6, 5.1], [2.208, 7.3, 4.688], [7.975, 3.35, 5.391], [1.657, 5.889, 6.715], [5.181, 0.552, 7.418], [5.718, 5.276, 1.389], [8.902, 7.731, 5.184], [0.59, 2.816, 8.833], [7.946, 9.258, 5.073], [8.194, 7.039, 2.693], [0.259, 7.132, 2.17], [4.416, 0.329, 0.023], [5.158, 8.332, 6.557], [6.78, 5.844, 7.07], [3.788, 1.458, 7.988], [0.84, 7.71, 0.614], [5.409, 5.898, 2.747], [2.431, 8.871, 1.625], [3.545, 8.07, 5.935], [9.67, 4.488, 8.823], [0.482, 8.529, 3.667], [4.594, 3.7, 3.029], [5.852, 6.135, 5.435], [7.07, 7.531, 1.056], [3.525, 6.631, 9.482], [2.1, 1.174, 5.188], [9.784, 1.499, 4.915], [8.847, 9.73, 0.851], [8.54, 4.353, 7.364], [6.494, 0.314, 8.826], [2.329, 8.771, 8.356], [7.65, 6.564, 4.248], [2.872, 0.498, 3.419], [1.559, 7.788, 6.835], [8.582, 8.932, 2.372], [1.263, 0.732, 7.71], [4.058, 8.811, 2.188], [1.74, 2.256, 6.517], [4.222, 6.884, 7.031], [1.454, 0.365, 0.798], [0.189, 8.807, 7.171], [7.302, 4.913, 5.253], [1.913, 4.797, 9.185], [3.095, 2.973, 3.93], [9.362, 0.454, 6.686], [6.728, 0.225, 0.649], [7.062, 7.521, 6.522], [5.051, 7.751, 8.362], [2.551, 1.36, 9.766], [2.993, 9.087, 4.566], [0.186, 9.728, 8.74], [4.486, 1.245, 1.606], [0.138, 4.529, 6.514], [9.797, 2.991, 5.739], [0.196, 4.913, 1.234], [4.326, 6.076, 4.675], [2.589, 8.347, 0.095], [2.896, 2.874, 1.144], [9.038, 7.63, 0.894], [9.72, 5.315, 3.995], [1.016, 8.975, 5.645]]}}, "run_times": ["melt and quenches on learned NEPs in LAMMPS, and an anneal on PET-MAD-S 1.6, 6 runs (149 atoms): 6,809 to 8,679 s each on 4 vCPUs (AMD EPYC).", "r²SCAN+rVV10 relaxation in VASP, 5 runs (149 atoms): 327 to 1,593 s each on 16 vCPUs (AMD EPYC).", "r²SCAN response to a field in VASP (149 atoms): 822 s on 16 vCPUs (Intel Xeon).", "r²SCAN+rVV10 force constants in VASP (149 atoms): 465 s on 16 vCPUs (AMD EPYC).", "r²SCAN+rVV10 elastic constants in VASP, 5 runs (149 atoms): 522 to 745 s each on 16 vCPUs (Intel Xeon).", "HSE06 levels in VASP, 3 runs (149 atoms): 62 to 321 s each on 16 vCPUs (AMD EPYC, Intel Xeon).", "r²SCAN optical spectrum in VASP, 3 runs (149 atoms): 315 to 590 s each on 16 vCPUs (Intel Xeon).", "r²SCAN response to a field in VASP, with no result, 2 runs: 43 to 1,941 s each on 16 vCPUs (Intel Xeon)."]}